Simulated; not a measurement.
{"formula": "Zr6FeTe2", "space_group": "P-62m", "property": "electric field gradients and quadrupole couplings", "method": {"name": "r²SCAN", "program": "dft", "known_error": "In our tests on 74 crystals, none a known magnet or with a U, 83 quadrupole couplings lay typically 10% from the measured ones, but small ones can be far off, and in four salts with nearly degenerate d orbitals Fe's Mössbauer splittings were mostly 1.6 to 3 times too large."}, "notes": ["The gradients are for atoms at rest. Vzz is the tensor's principal value of largest size. A coupling is the size of eQVzz/h, for the isotope's tabulated quadrupole moment Q (Stone, IAEA, INDC(NDS)-0833, 2021). A site's number counts its element's sites in the structure's order.", "Spin–orbit coupling is left out, which can move the gradients at and beside Te. In our tests it moved some heavy elements' by next to nothing, and Bi's in Bi₂Se₃ by over half.", "The remaining notes are on the crystal's structure and ground state.", "r²SCAN can give a metal moments that are too large, or that the real one lacks, and can choose the wrong order."], "caution": "Some of these results are doubtful; see the notes after them.", "values": {"sites": {"Zr1": {"Vzz_1e21_V_per_m2": -8.62, "asymmetry": 0.69, "Vzz_axis": "at right angles to c (towards a neighbouring Fe)", "isotope": "91Zr", "quadrupole_coupling_size_MHz": 36.7, "highest_NQR_line_MHz": 10.2}, "Zr2": {"Vzz_1e21_V_per_m2": -6.05, "asymmetry": 0.42, "Vzz_axis": "along c", "isotope": "91Zr", "quadrupole_coupling_size_MHz": 25.7, "highest_NQR_line_MHz": 7.47}, "Fe": {"Vzz_1e21_V_per_m2": -3.18, "asymmetry": 0.26}, "Te": {"Vzz_1e21_V_per_m2": -7.02, "asymmetry": 0.1}}}, "structure": {"cell": {"a": 7.765, "c": 3.68}, "sites": [["Zr", "3f", 0.408, 0, 0], ["Zr", "3g", 0.7604, 0, 0.5], ["Fe", "1a", 0, 0, 0], ["Te", "2d", "1/3", "2/3", 0.5]], "relaxed_in": "r²SCAN", "starting_structure": "a measured one from the Crystallography Open Database"}, "ground_state": {"method": "r²SCAN", "program": "dft", "energy_above_hull_meV_per_atom": 0, "magnetic_order": "antiferromagnetic"}, "notes_on_the_results": {"notes": ["At Fe and Te, a coarser mesh of k-points may change the gradient by up to a quarter, or by 0.04 × 10²¹ V/m² where it is small.", "The gradients are those of the magnetic state, whose order, uneven filling of the orbitals or slight distortion can give a site a gradient or an asymmetry that the structure's symmetry forbids. Where it makes a site's atoms differ, the largest is given. Vzz runs from −8.62 to −7.79 at Zr1 and from −6.05 to −4.48 at Zr2. An NQR line leaves out the hyperfine field of that order, which would split it.", "The remaining notes are on the crystal's structure and ground state.", "A non-collinear magnetic order, of which none was calculated, is likely to be lower.", "In its magnetic order, a distortion shifts atoms by up to 0.06 Å, which is averaged out in the structure that is given."]}, "run_times": {"this_property": ["r²SCAN single point with electric field gradients, with its SCF unconverged (18 atoms, 504 k-points, spin-polarised): 9.1 min on 16 vCPUs (AMD EPYC).", "r²SCAN single point with electric field gradients, 2 runs (18 atoms, spin-polarised): 4.3 min (504 k-points) and 19 min (240 k-points) on 16 vCPUs (AMD EPYC).", "Together these used 8.5 vCPU-hours."]}}